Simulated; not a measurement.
{"formula": "AgGaO2", "space_group": "R-3m", "property": "the elastic constants, and the bulk, shear and Young's moduli", "method": {"name": "small strains, starting from the crystal as relaxed in LAK", "program": "VASP 6.6.1", "run_in": "LAK", "as_run": ["VASP strained the relaxed crystal, in LAK."], "in_general": "The cell is strained slightly along each independent direction, its atoms are relaxed, and the elastic constants are read from the stresses, in the ground state's own method and magnetic order. The moduli are Hill's means for a dense polycrystal at 0 K. They say how a perfect crystal gives at first, and nothing of when it yields or breaks. Our DFT code, VASP or ABINIT gives the forces and stresses, and our own scripts fit the constants to them. Outside our DFT code they also relax the atoms, and they correct VASP's stress for its cutoff."}, "notes": ["VASP strained the relaxed crystal, in LAK."], "caution": "Some of these results are doubtful; see the notes after them.", "values": {"bulk_modulus_in_GPa": 144, "shear_modulus_in_GPa": 43, "Young's_modulus_in_GPa": 117}, "structure": {"cell": {"a": 3.034, "c": 18.854}, "sites": [["Ag", "3a", 0, 0, 0], ["Ga", "3b", 0, 0, 0.5], ["O", "6c", 0, 0, 0.1135]], "relaxed_in": "LAK", "starting_structure": "a calculated one from the Open Quantum Materials Database"}, "notes_on_the_results": {"notes": ["Elastic constants in GPa (atoms relaxed under strains of about 1%, x along a and y in the plane of a and b): C₁₁ = 248, C₁₂ = 82.8, C₁₃ = 63.2, C₃₃ = 403, C₄₄ = 9.1, C₁₄ = 3.9.", "A polycrystal, by Hill's mean: bulk modulus 144 GPa, shear modulus 42.8 GPa, Young's modulus 117 GPa, Poisson's ratio 0.36. The crystal is so anisotropic that the mean is only a rough guide, since Reuss's and Voigt's bounds put the shear modulus between 19.5 and 66.0 GPa."]}, "run_times": {"this_calculation": ["The learned potential PET-OMat, finite-difference Hessian to precondition DFT's relaxation, 4 runs (4 atoms): 10 to 12 s each on 4 vCPUs (AMD EPYC), summing to 45 s.", "VASP, LAK relaxation in a fixed cell for the elastic constants, 4 runs (4 atoms, 432 k-points): from 91 s to 2.1 min (both of those: 3 steps) on 16 vCPUs (AMD EPYC), summing to 6.9 min.", "Together these used 1.9 vCPU-hours."]}}